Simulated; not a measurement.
{"formula": "La3Pd4Al4", "space_group": "Immm", "property": "orbital make-up of the electronic states", "method": {"name": "r²SCAN, with Löwdin's projections of the states", "program": "our DFT code", "known_error": "In our tests on 61 crystals, our DFT code and VASP agreed within 0.05 eV on a centre and 1 point on a share nine times in ten, but another choice of orbitals often changes a share by 10 to 60% of itself, and typically moves a centre by 0.1 eV, or by 0.3 for an early metal's d and 0.7 for a metal's p."}, "notes": ["Our DFT code projects the states on free atoms' orbitals, made orthogonal by Löwdin's method, and our own script averages over energy, so counts and shares are approximate.", "A shell's centre is the mean energy of the middle 80% of its filled states, over all its element's atoms, and its marks are the means around their 10% and 90% points. Its count includes its share of the bonds, so a formally empty shell has one too.", "Energies are from the Fermi level, and states are counted down to −12 eV, or −17 for La 5d and Al 3p. A shell may have gaps between its marks, so its centre is a mean and needn't be a level. Weight in a distant band can pull a mark far out, and the centre too.", "Densities of states are of both spins, and are converged to about 5%, except beside narrow peaks and in dips. Those at the Fermi level are averaged over about 0.1 eV, so beside a steep edge they take in its tail.", "The rest of the states lies in shells that aren't named, such as most elements' outer s, or in no orbital, as between the atoms. Most metals' empty p shells aren't projected on, so their neighbours' counts and shares take in part of that weight.", "The d shell of La is wide enough to take in part of the neighbours' states, so its weight in the filled states and at the Fermi level can be too high.", "The f shell of La is empty in the free atom, so its count is mixed in from other states, and its weight in the filled states and at the Fermi level depends much on the projection."], "structure": {"cell": {"a": 4.27, "b": 7.388, "c": 14.422}, "sites": [["La", "2a", 0, 0, 0], ["La", "4j", 0.5, 0, 0.3814], ["Pd", "4h", 0, 0.2154, 0.5], ["Pd", "4i", 0, 0, 0.2183], ["Al", "8l", 0, 0.3073, 0.3185]], "relaxed_in": "r²SCAN", "starting_structure": "a calculated one from the Alexandria database"}, "values": {"filled_shells": {"La 5d": {"electrons_per_atom": 2.2, "centre_eV": -2.5, "lower_mark_eV": -5.4, "upper_mark_eV": -0.3}, "La 4f": {"electrons_per_atom": 0.2, "centre_eV": -2.03, "lower_mark_eV": -4.1, "upper_mark_eV": -0.3}, "Pd 4d": {"electrons_per_atom": 9.2, "centre_eV": -3.62, "lower_mark_eV": -4.6, "upper_mark_eV": -2.7}, "Al 3p": {"electrons_per_atom": 2.1, "centre_eV": -2.65, "lower_mark_eV": -5.9, "upper_mark_eV": -0.5}}, "states_at_the_fermi_level_per_eV_per_atom": 0.44, "mean_states_per_eV_per_atom_in_ranges_from_the_fermi_level": {"−1.5 to 0 eV": 0.49, "−0.3 to 0 eV": 0.48, "0 to 0.3 eV": 0.46, "0 to 1.5 eV": 0.57}, "shares_at_the_fermi_level_percent": {"La 5d": 45, "Al 3p": 29, "Pd 4d": 9, "La 4f": 4, "the rest": 12}, "states_at_the_fermi_level_per_eV_per_atom_of_its_element": {"La 5d": 0.72, "La 4f": 0.07, "Pd 4d": 0.11, "Al 3p": 0.35}}, "ground_state": {"method": "r²SCAN", "program": "our DFT code", "energy_above_hull_meV_per_atom": 0, "magnetic_order": "none"}, "notes_on_the_results": {"notes": ["Within 1.5 eV of the Fermi level the density of states, per eV and atom and averaged over about 0.1 eV, is highest (0.67) at +0.75 eV. Within 1.5 eV of the Fermi level it is lowest (0.39) at the lower end of that range."]}, "run_times": {"this_property": ["Our DFT code, r²SCAN single point with density of states (11 atoms, 9×9×9 k-mesh, 16×16×16 k-mesh for the density of states): 42 s on 16 vCPUs (AMD EPYC)."]}}